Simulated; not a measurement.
{"formula": "RuOF", "space_group": "P4_12_12", "property": "magnetic ground state among collinear orders", "method": {"name": "r²SCAN", "program": "dft", "known_error": "On oxides and halides that come out as metals without a U in our tests, it told rightly whether a magnet has a net moment or is an antiferromagnet in 25 of 44, and gave moments to 32 of 38 that have no magnetic order. Its competing phases and elements may have used any of our builds. Put on one zero, their energies agreed within 0.13 meV per atom in nine of ten, but about one magnetic run in fifty ended in another state."}, "caution": "Some of these results are doubtful; see the notes after them.", "structure": {"cell": {"a": 4.648, "c": 6.301}, "sites": [["Ru", "4a", 0.0302, 0.0302, 0], ["O", "4a", 0.3208, 0.3208, 0], ["F", "4a", 0.708, 0.708, 0]], "relaxed_in": "r²SCAN", "starting_structure": "a calculated one from the Open Quantum Materials Database"}, "values": {"magnetic_order": "none", "kind_of_order_is_decided_in_this_method": true, "net_moment_μB_per_formula_unit": 0.0}, "ground_state": {"method": "r²SCAN", "program": "dft", "energy_above_hull_meV_per_atom": 118}, "notes_on_the_results": {"notes": ["No lower state came from starting with parallel or opposed spins.", "The ground state's bands, in r²SCAN, touch or overlap only slightly, and that functional can close a real gap."]}}